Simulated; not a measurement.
{"series": "A molecule breaks one of a surface atom's bonds (the proton's relay: none; the surface: β-Si₃N₄(0001) with 6.0 NH₂ and 6.0 NH per nm²; the site: 1; the bond: to *N (a back bond); the atom's end groups: F₃; the atom's bonds to the solid: 1; the earlier steps: 2 × HF)", "what_changes": "the etchant", "about": "These values are gathered from the members' own records, and the series may have further members that aren't given here. A pair of members is compared in the methods that have both. The methods disagree on it if two put it in opposite orders, each by more than any stated margin, and it's otherwise too close to tell if one is within that margin. Signs are counted likewise. A percentage is null where the mean size is within the margin. Agreement between methods doesn't show that they're right.", "quantities": [{"quantity": "the barrier from the lowest earlier minimum on the surface to the saddle, in eV", "methods_and_checks": [{"for": ["CHF₃", "CH₃F", "COF₂", "Cl₂", "FNO", "H₂", "H₂S", "MeOH", "PF₃", "SF₄"], "about": "Plane-wave PAW DFT on slabs in VASP 6.6.1, with no zero-point terms. A learned potential proposed the structures, r²SCAN+rVV10 converged them, and any other method is a single point on those. Where 17 saddles from the same search were set against experiments, mostly for small molecules on silicon and metals, r²SCAN+rVV10's energy from the gas was off by 0.38 eV on average (70% of their mean size), and too low in 16. Against seven measured activation energies of eliminations from silanes, halodisilanes and germanes in the gas, r²SCAN+rVV10 with zero-point terms was off by 0.18 eV on average (8%), and missed our mark on the changes between like reactions (0.28 eV off, or about 100% of their mean size). On those molecules ωB97M-V (7%) and CCSD(T) (5%) met our marks. The highest step of one atom's removal didn't predict the measured activation energies of eight whole etches of Si and SiO₂, and missed our mark. Three of those, all by halogens or their atoms, had a stage for which no path to a stable product was found, and the other five were off by 0.8 eV on average (about 80%). These checks, and any counts of repeated searches, are from calculations in our DFT code, another code. The quickest 26 of 28 steps that were searched afresh in both codes had the same sort of outcome, though in one a search found only a part of the path. Their r²SCAN+rVV10 barriers and other energies differed by a mean 0.018 eV (under 2%), and by at most 0.05 eV but for two reaction energies (0.13 and 0.28 eV), whose searches probably found different products. The other 2 weren't compared. RPBE has no dispersion term, so can put a state that dispersion binds, as it does a large adsorbed molecule, far too high. The methods' agreement is therefore also counted without it. A value “on a cluster” is a hybrid's on the slab, corrected to the named method on a cluster that is cut from it, and so isn't independent of that hybrid's."}, {"for": ["F₂"], "about": "Plane-wave PAW DFT on slabs in VASP 6.6.1, with no zero-point terms. A learned potential proposed the structures, r²SCAN+rVV10 converged them, and any other method is a single point on those. Where 17 saddles from the same search were set against experiments, mostly for small molecules on silicon and metals, r²SCAN+rVV10's energy from the gas was off by 0.38 eV on average (70% of their mean size), and too low in 16. Against seven measured activation energies of eliminations from silanes, halodisilanes and germanes in the gas, r²SCAN+rVV10 with zero-point terms was off by 0.18 eV on average (8%), and missed our mark on the changes between like reactions (0.28 eV off, or about 100% of their mean size). On those molecules ωB97M-V (7%) and CCSD(T) (5%) met our marks. The highest step of one atom's removal didn't predict the measured activation energies of eight whole etches of Si and SiO₂, and missed our mark. Three of those, all by halogens or their atoms, had a stage for which no path to a stable product was found, and the other five were off by 0.8 eV on average (about 80%). These checks, and any counts of repeated searches, are from calculations in our DFT code, another code. The quickest 26 of 28 steps that were searched afresh in both codes had the same sort of outcome, though in one a search found only a part of the path. Their r²SCAN+rVV10 barriers and other energies differed by a mean 0.018 eV (under 2%), and by at most 0.05 eV but for two reaction energies (0.13 and 0.28 eV), whose searches probably found different products. The other 2 weren't compared. RPBE has no dispersion term, so can put a state that dispersion binds, as it does a large adsorbed molecule, far too high. The methods' agreement is therefore also counted without it."}]}, {"quantity": "the largest rise on the whole way from the reactants to the products, any desorption included, in eV", "methods_and_checks": [{"for": ["CHF₃", "CH₃F", "COF₂", "Cl₂", "FNO", "H₂", "H₂S", "MeOH", "PF₃", "SF₄"], "about": "Plane-wave PAW DFT on slabs in VASP 6.6.1, with no zero-point terms. A learned potential proposed the structures, r²SCAN+rVV10 converged them, and any other method is a single point on those. Where 17 saddles from the same search were set against experiments, mostly for small molecules on silicon and metals, r²SCAN+rVV10's energy from the gas was off by 0.38 eV on average (70% of their mean size), and too low in 16. Against seven measured activation energies of eliminations from silanes, halodisilanes and germanes in the gas, r²SCAN+rVV10 with zero-point terms was off by 0.18 eV on average (8%), and missed our mark on the changes between like reactions (0.28 eV off, or about 100% of their mean size). On those molecules ωB97M-V (7%) and CCSD(T) (5%) met our marks. The highest step of one atom's removal didn't predict the measured activation energies of eight whole etches of Si and SiO₂, and missed our mark. Three of those, all by halogens or their atoms, had a stage for which no path to a stable product was found, and the other five were off by 0.8 eV on average (about 80%). These checks, and any counts of repeated searches, are from calculations in our DFT code, another code. The quickest 26 of 28 steps that were searched afresh in both codes had the same sort of outcome, though in one a search found only a part of the path. Their r²SCAN+rVV10 barriers and other energies differed by a mean 0.018 eV (under 2%), and by at most 0.05 eV but for two reaction energies (0.13 and 0.28 eV), whose searches probably found different products. The other 2 weren't compared. RPBE has no dispersion term, so can put a state that dispersion binds, as it does a large adsorbed molecule, far too high. The methods' agreement is therefore also counted without it. A value “on a cluster” is a hybrid's on the slab, corrected to the named method on a cluster that is cut from it, and so isn't independent of that hybrid's."}, {"for": ["F₂"], "about": "Plane-wave PAW DFT on slabs in VASP 6.6.1, with no zero-point terms. A learned potential proposed the structures, r²SCAN+rVV10 converged them, and any other method is a single point on those. Where 17 saddles from the same search were set against experiments, mostly for small molecules on silicon and metals, r²SCAN+rVV10's energy from the gas was off by 0.38 eV on average (70% of their mean size), and too low in 16. Against seven measured activation energies of eliminations from silanes, halodisilanes and germanes in the gas, r²SCAN+rVV10 with zero-point terms was off by 0.18 eV on average (8%), and missed our mark on the changes between like reactions (0.28 eV off, or about 100% of their mean size). On those molecules ωB97M-V (7%) and CCSD(T) (5%) met our marks. The highest step of one atom's removal didn't predict the measured activation energies of eight whole etches of Si and SiO₂, and missed our mark. Three of those, all by halogens or their atoms, had a stage for which no path to a stable product was found, and the other five were off by 0.8 eV on average (about 80%). These checks, and any counts of repeated searches, are from calculations in our DFT code, another code. The quickest 26 of 28 steps that were searched afresh in both codes had the same sort of outcome, though in one a search found only a part of the path. Their r²SCAN+rVV10 barriers and other energies differed by a mean 0.018 eV (under 2%), and by at most 0.05 eV but for two reaction energies (0.13 and 0.28 eV), whose searches probably found different products. The other 2 weren't compared. RPBE has no dispersion term, so can put a state that dispersion binds, as it does a large adsorbed molecule, far too high. The methods' agreement is therefore also counted without it."}]}, {"quantity": "the saddle's energy from the gas, in eV"}, {"quantity": "the adsorption energy, in eV"}, {"quantity": "the reaction energy, in eV", "methods_and_checks": [{"for": ["CHF₃", "CH₃F", "COF₂", "Cl₂", "FNO", "H₂", "H₂S", "MeOH", "PF₃", "SF₄"], "about": "Plane-wave PAW DFT on slabs in VASP 6.6.1, with no zero-point terms. A learned potential proposed the structures, r²SCAN+rVV10 converged them, and any other method is a single point on those. Where 17 saddles from the same search were set against experiments, mostly for small molecules on silicon and metals, r²SCAN+rVV10's energy from the gas was off by 0.38 eV on average (70% of their mean size), and too low in 16. Against seven measured activation energies of eliminations from silanes, halodisilanes and germanes in the gas, r²SCAN+rVV10 with zero-point terms was off by 0.18 eV on average (8%), and missed our mark on the changes between like reactions (0.28 eV off, or about 100% of their mean size). On those molecules ωB97M-V (7%) and CCSD(T) (5%) met our marks. The highest step of one atom's removal didn't predict the measured activation energies of eight whole etches of Si and SiO₂, and missed our mark. Three of those, all by halogens or their atoms, had a stage for which no path to a stable product was found, and the other five were off by 0.8 eV on average (about 80%). These checks, and any counts of repeated searches, are from calculations in our DFT code, another code. The quickest 26 of 28 steps that were searched afresh in both codes had the same sort of outcome, though in one a search found only a part of the path. Their r²SCAN+rVV10 barriers and other energies differed by a mean 0.018 eV (under 2%), and by at most 0.05 eV but for two reaction energies (0.13 and 0.28 eV), whose searches probably found different products. The other 2 weren't compared. RPBE has no dispersion term, so can put a state that dispersion binds, as it does a large adsorbed molecule, far too high. The methods' agreement is therefore also counted without it. A value “on a cluster” is a hybrid's on the slab, corrected to the named method on a cluster that is cut from it, and so isn't independent of that hybrid's."}, {"for": ["F₂"], "about": "Plane-wave PAW DFT on slabs in VASP 6.6.1, with no zero-point terms. A learned potential proposed the structures, r²SCAN+rVV10 converged them, and any other method is a single point on those. Where 17 saddles from the same search were set against experiments, mostly for small molecules on silicon and metals, r²SCAN+rVV10's energy from the gas was off by 0.38 eV on average (70% of their mean size), and too low in 16. Against seven measured activation energies of eliminations from silanes, halodisilanes and germanes in the gas, r²SCAN+rVV10 with zero-point terms was off by 0.18 eV on average (8%), and missed our mark on the changes between like reactions (0.28 eV off, or about 100% of their mean size). On those molecules ωB97M-V (7%) and CCSD(T) (5%) met our marks. The highest step of one atom's removal didn't predict the measured activation energies of eight whole etches of Si and SiO₂, and missed our mark. Three of those, all by halogens or their atoms, had a stage for which no path to a stable product was found, and the other five were off by 0.8 eV on average (about 80%). These checks, and any counts of repeated searches, are from calculations in our DFT code, another code. The quickest 26 of 28 steps that were searched afresh in both codes had the same sort of outcome, though in one a search found only a part of the path. Their r²SCAN+rVV10 barriers and other energies differed by a mean 0.018 eV (under 2%), and by at most 0.05 eV but for two reaction energies (0.13 and 0.28 eV), whose searches probably found different products. The other 2 weren't compared. RPBE has no dispersion term, so can put a state that dispersion binds, as it does a large adsorbed molecule, far too high. The methods' agreement is therefore also counted without it."}], "members": [{"member": "CHF₃", "note": "Its own record lists a doubt. Its path starts after some of the surface's atoms have changed their bonds, whose barrier wasn't calculated. It counts from a form of the surface 0.13 eV below the prepared one. It's to the lowest product found. The path's own is -0.28 eV in r²SCAN+rVV10.", "r²SCAN+rVV10": -0.48, "HSE06-D3(BJ)": -0.3, "rev-vdW-DF2": -0.48, "RPBE": -0.54}, {"member": "CH₃F", "note": "Its own record lists a doubt. It counts from a form of the surface 0.13 eV below the prepared one. It's to the lowest product found. The path's own is -0.37 eV in r²SCAN+rVV10.", "HSE06-D3(BJ)": -0.39, "rev-vdW-DF2": -0.44, "RPBE": -0.61}, {"member": "COF₂", "note": "Its own record lists a doubt. Its path starts after some of the surface's atoms have changed their bonds, whose barrier wasn't calculated. It counts from a form of the surface 0.11 eV below the prepared one. It's to the lowest product found. The path's own is -1.09 eV in r²SCAN+rVV10.", "r²SCAN+rVV10": -1.16, "HSE06-D3(BJ)": -0.94, "rev-vdW-DF2": -1.11, "RPBE": -1.42}, {"member": "Cl₂", "note": "Its own record lists a doubt. It counts from a form of the surface 0.13 eV below the prepared one.", "r²SCAN+rVV10": 0.01, "HSE06-D3(BJ)": 0.09, "rev-vdW-DF2": 0.02, "RPBE": -0.19, "ωB97M-V on a cluster": 0.08}, {"member": "FNO", "note": "Its own record lists a doubt. It counts from a form of the surface 0.13 eV below the prepared one. It's to the lowest product found.", "r²SCAN+rVV10": -1.22, "HSE06-D3(BJ)": -1.23, "rev-vdW-DF2": -1.15, "RPBE": -1.29}, {"member": "F₂", "note": "Its own record lists a doubt. A search for the etchant's first reaction there has a record of its own.", "r²SCAN+rVV10": -3.28, "HSE06-D3(BJ)": -3.12, "rev-vdW-DF2": -3.23, "RPBE": -3.55}, {"member": "H₂", "note": "Its own record lists a doubt. It counts from a form of the surface 0.13 eV below the prepared one.", "r²SCAN+rVV10": 0.8, "CCSD(T) on a cluster": 0.67, "HSE06-D3(BJ)": 0.71, "rev-vdW-DF2": 0.7, "RPBE": 0.05, "ωB97M-V on a cluster": 0.75}, {"member": "H₂S", "note": "Its own record lists a doubt. It counts from a form of the surface 0.13 eV below the prepared one.", "r²SCAN+rVV10": 0.39, "CCSD(T) on a cluster": 0.38, "HSE06-D3(BJ)": 0.37, "rev-vdW-DF2": 0.33, "RPBE": -0.24, "ωB97M-V on a cluster": 0.43}, {"member": "MeOH", "note": "Its own record lists a doubt. It counts from a form of the surface 0.13 eV below the prepared one.", "r²SCAN+rVV10": -0.24, "CCSD(T) on a cluster": -0.31, "HSE06-D3(BJ)": -0.17, "rev-vdW-DF2": -0.24, "RPBE": -0.69, "ωB97M-V on a cluster": -0.22}, {"member": "PF₃", "note": "Its own record lists a doubt. Its path starts after some of the surface's atoms have changed their bonds, whose barrier wasn't calculated. It counts from a form of the surface 0.13 eV below the prepared one. It's to the lowest product found. The path's own is +0.18 eV in r²SCAN+rVV10.", "r²SCAN+rVV10": 0.01, "HSE06-D3(BJ)": 0.02, "rev-vdW-DF2": -0.01, "RPBE": -0.05}, {"member": "SF₄", "note": "Its own record lists a doubt. Its path starts after some of the surface's atoms have changed their bonds, whose barrier wasn't calculated. It counts from a form of the surface 0.13 eV below the prepared one. It's to the lowest product found. The path's own is +0.48 eV in r²SCAN+rVV10.", "r²SCAN+rVV10": -0.84, "HSE06-D3(BJ)": -0.63, "rev-vdW-DF2": -0.8, "RPBE": -0.58}]}]}